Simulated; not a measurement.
{"formula": "GdB3O6", "space_group": "C2/c", "property": "electronic permittivity and Born charges", "method": {"name": "HSE06 perturbation theory, with the ions held, on the structure from r²SCAN, in its magnetic order", "program": "dft", "known_error": "In our tests of HSE06 on 15 magnetic insulators, beside four in which it gave no value or didn't finish, the electronic permittivity was typically 6% from the measured one, and no crystal's mean error was much over 10%, except in two compounds of Eu, whose values were 20 and 51% too high."}, "notes": ["The indices and the reflectance, at normal incidence, hold well below the gap and above the vibrations, and the polarisability is by Clausius and Mossotti's relation. A single permittivity is a mean over directions, and the single index and the reflectance follow from the mean electronic permittivity. The principal indices are listed lowest first, and the birefringence is their spread.", "Tensors have x along a and y in the plane of a and b, and a Born tensor is that of the atom at its site's listed position, with a row for each direction of the field. An element's sites are numbered in the structure's order.", "The structure's stability wasn't tested in HSE06.", "The remaining notes are on the crystal's structure and ground state.", "The gap in r²SCAN is typically 20 to 30% too narrow, by our tests.", "r²SCAN can choose the wrong magnetic order, or give one to a crystal that really has none."], "caution": "The crystal's structure or ground state is in some doubt; see the notes after the results.", "structure": {"cell": {"a": 9.686, "b": 8.031, "c": 6.251, "beta": 126.31}, "sites": [["Gd", "4e", 0, 0.2021, 0.25], ["B", "4e", 0, 0.7794, 0.25], ["B", "8f", 0.2255, 0.4354, 0.0879], ["O", "8f", 0.1014, 0.3136, -0.0048], ["O", "8f", 0.1048, 0.1106, 0.7079], ["O", "8f", 0.2009, 0.408, 0.5046]], "relaxed_in": "r²SCAN", "starting_structure": "a measured one from the Crystallography Open Database"}, "values": {"electronic_permittivity": 3.08, "refractive_index": 1.76, "principal_refractive_indices": [1.701, 1.775, 1.788], "birefringence": 0.087, "reflectance_below_the_gap": 0.075, "electronic_polarisability_Å3_per_formula_unit": 9.58, "electronic_permittivity_tensor": [[3.01, 0, 0.13], [0, 3.2, 0], [0.13, 0, 3.04]], "born_charges_e": [{"site": "Gd", "mean": 4.0, "tensor": [[3.96, 0, 0.15], [0, 3.94, 0], [0.15, 0, 4.1]]}, {"site": "B1", "mean": 2.61, "tensor": [[2.55, 0, 0.11], [0, 2.56, 0], [0.1, 0, 2.72]]}, {"site": "B2", "mean": 2.33, "tensor": [[2.0, 0.45, 0.8], [0.44, 3.06, -0.37], [0.78, -0.33, 1.93]]}, {"site": "O1", "mean": -1.84, "tensor": [[-1.72, -0.65, -0.2], [-0.71, -1.94, -0.57], [-0.21, -0.59, -1.87]]}, {"site": "O2", "mean": -1.88, "tensor": [[-1.98, 0.44, -0.36], [0.43, -1.77, 0.35], [-0.31, 0.31, -1.89]]}, {"site": "O3", "mean": -1.91, "tensor": [[-1.56, -0.02, -0.37], [0.03, -2.6, -0.56], [-0.39, -0.59, -1.58]]}]}, "ground_state": {"method": "r²SCAN", "program": "dft", "energy_above_hull_meV_per_atom": 2, "magnetic_order": "ferromagnetic", "kind_of_order_is_decided_in_this_method": false}, "notes_on_the_results": {"notes": ["The remaining notes are on the crystal's structure and ground state.", "The magnetic order is undecided, since the lowest states are too close to rank with confidence.", "The gap depends on the order: in r²SCAN and on the same k-points, another state, with opposed spins and no net moment, has a gap that is 0.08 eV wider."]}, "run_times": {"this_property": ["HSE06 single point (20 atoms, 16 k-points, spin-polarised): 16 s on 16 vCPUs (AMD EPYC).", "HSE06 DFPT permittivity and Born charges with their ground state (20 atoms, 16 k-points, further k-points of its own for the field's response, spin-polarised): 4.2 min on 16 vCPUs (AMD EPYC).", "Together these used 71 vCPU-minutes."]}}